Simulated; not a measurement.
{"formula": "LiTlMgF6", "space_group": "P4_2nm", "property": "refractive index and optical absorption", "method": {"name": "r²SCAN by independent particles, moved to HSE06's gap, without excitons, local fields, phonons or spin–orbit coupling", "program": "dft", "known_error": "In our tests on 54 crystals with direct gaps over 1.2 eV, it missed the refractive index measured below the gap by 3% on average, while Abbe numbers were about a quarter too high, and absorption near the edge was often only half the measured."}, "notes": ["If p, d or f levels of Tl form a band edge, spin–orbit coupling mixes them, which can brighten a weak or forbidden transition, though not one that parity forbids, and can shrink the spread between polarisations.", "The onsets rest on HSE06's gap, which is too narrow in such halides, and leave out excitons, which lower a real edge and so take back part of that error. In our tests on five, that gap lay from 1.5 eV under the measured edge of absorption to 0.3 above it.", "The remaining notes are on the crystal's structure and ground state.", "The gap of a halide in r²SCAN is typically 25 to 35% too narrow, by our tests."], "values": {"refractive_index_at_long_wavelengths": 1.52, "electronic_permittivity": 2.3, "refractive_index_at_589_nm": 1.53, "refractive_index_at_589_nm_by_polarisation": {"across c": 1.52, "along c": 1.56}, "birefringence_at_long_wavelengths": 0.036, "birefringence_at_589_nm": 0.037, "abbe_number": 51, "onset_of_direct_absorption_at_1_per_μm_eV": 5.91, "onset_above_band_gap_eV": 0.49, "onset_of_direct_absorption_at_10_per_μm_eV": 6.1, "direct_absorption_at_589_nm_per_μm": 0, "efficiency_of_an_ideal_solar_cell_0.5_μm_thick_by_direct_absorption_percent": 0.0}, "structure": {"cell": {"a": 4.806, "c": 9.547}, "sites": [["Li", "2a", 0, 0, 0], ["Tl", "2a", 0, 0, 0.3331], ["Mg", "2a", 0, 0, 0.6675], ["F", "4c", 0.1827, 0.1827, 0.8296], ["F", "4c", 0.1985, 0.1985, 0.5126], ["F", "4c", 0.207, 0.207, 0.16]], "relaxed_in": "r²SCAN", "starting_structure": "a calculated one from the Alexandria database"}, "ground_state": {"method": "r²SCAN", "program": "dft", "energy_above_hull_meV_per_atom": 31, "magnetic_order": "none"}, "notes_on_the_results": {"notes": ["Every transition is moved up by 1.36 eV, which makes the least direct gap 5.59 eV, as in HSE06. The band gap in HSE06 is 5.42 eV, and without phonons nothing is absorbed between the two.", "The transition across r²SCAN's least direct gap, at Γ, is forbidden or nearly so: its Kane energy 2|p|²/m is under 0.01 eV. The first transition at that point whose mean Kane energy is 1 eV or more lies 0.33 eV higher.", "Direct absorption that is under 1 per μm, but can still matter in a thick piece, begins at the least direct gap of 5.59 eV.", "Some polarisation reaches 1 per μm at 5.90 eV, and at 6.10 eV all of them do, a spread of 0.20 eV. By axis, it is first reached at 5.90 eV across c and 6.10 eV along c.", "Up to 13 eV, the mean ε₂, smoothed by 0.1 eV, has peaks of 1.6 at 7.8 eV, 1.8 at 8.2 eV and 1.4 at 12.3 eV."]}, "run_times": {"this_property": ["HSE06 single point (18 atoms, 32 k-points): 9 s on 16 vCPUs (AMD EPYC).", "r²SCAN single point with independent-particle optics (18 atoms, 64 k-points, 118 bands, k·p interpolation between the k-points): 50 s on 4 vCPUs (AMD EPYC).", "r²SCAN single point with independent-particle optics (18 atoms, 64 k-points, 1 k-point for the optics, 30 empty bands): 13 s on 4 vCPUs (AMD EPYC).", "Together these used 6.6 vCPU-minutes."]}}